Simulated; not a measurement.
{"formula": "Rb2Ni2ZrSe4", "space_group": "P-1", "property": "magnetic ground state among collinear orders", "method": {"name": "r²SCAN", "program": "dft", "known_error": "On metals of V to Ni other than oxides and halides in our tests, it told rightly whether a magnet has a net moment or is an antiferromagnet in 82 of 96, made strong magnets' net moments 14% too large on average, and gave moments to 13 of 22 that have no magnetic order. Its competing phases and elements may have used any of our builds. Put on one zero, their energies agreed within 0.13 meV per atom in nine of ten, but about one magnetic run in fifty ended in another state."}, "notes": ["The moments are spins alone, and a site's is that within a sphere whose radius is about 0.4 of its atom's shortest bond.", "Plain r²SCAN's moments in the antiferromagnetic metals that we tested were about right where the measured ones are large, but 1 to 2 μB too high where those are about 2 μB or less. Plain r²SCAN also gives moments, small or large, to many metals that have no magnetic order."], "caution": "Some of these results are doubtful; see the notes after them.", "structure": {"cell": {"a": 3.909, "b": 7.508, "c": 8.096, "alpha": 107.62, "beta": 90.52, "gamma": 104.92}, "sites": [["Rb", "2i", 0.1395, 0.2676, 0.5571], ["Ni", "2i", 0.3509, 0.6233, 0.0083], ["Zr", "1a", 0, 0, 0], ["Se", "2i", 0.1723, 0.3894, 0.1718], ["Se", "2i", 0.4767, 0.9536, 0.2177]], "relaxed_in": "r²SCAN", "starting_structure": "a calculated one from the Alexandria database"}, "values": {"magnetic_order": "antiferromagnetic", "kind_of_order_is_decided_in_this_method": true, "net_moment_μB_per_formula_unit": 0.0, "site_moments_μB": {"Ni": [0.86, -0.86]}, "list_of_orders_from_another_structure_or_filling": [{"order": "parallel spins", "energy_meV_per_magnetic_atom": 0}, {"order": "spins opposed in none of the Ni–Ni pairs at 2.64 Å, none at 5.44 Å and all at 8.08 Å", "energy_meV_per_magnetic_atom": 0.3}, {"order": "the ground state's order (spins opposed in half of the Ni–Ni pairs at 2.64 Å, none at 5.44 Å and all at 8.08 Å)", "energy_meV_per_magnetic_atom": 17.7}, {"order": "spins opposed in half of the Ni–Ni pairs at 2.64 Å, none at 5.44 Å and none at 8.08 Å", "energy_meV_per_magnetic_atom": 17.8}, {"order": "spins opposed in all of the Ni–Ni pairs at 2.64 Å, none at 5.44 Å and none at 8.08 Å (0.6 μB on Ni)", "energy_meV_per_magnetic_atom": 90}]}, "ground_state": {"method": "r²SCAN", "program": "dft", "energy_above_hull_meV_per_atom": 55}, "notes_on_the_results": {"notes": ["By their coarse meshes of k-points, the list's energies can be several meV off.", "The runs in the list of orders had another structure, spin state or filling of the orbitals than the ground state, so their energies don't measure the coupling of its spins.", "The crystal's relaxation began in space group C2/m with 9 atoms in the primitive cell, and didn't keep that symmetry.", "Spins are parallel out to 2.40 Å, and opposed in all of the Ni–Ni pairs at 2.86 Å and in all at 3.91 Å. The spins form (1 0 −1) layers 1.1 to 2.4 Å apart, two up and two down.", "This is the lowest state found from 14 collinear starts. The list's distances and energies, per Ni, are from rougher runs with fewer k-points, on the structure to which parallel spins first relaxed. With the two compared states relaxed and with the full k-points, this state lies 9.5 meV per Ni below parallel spins. The list leaves out further states, from +21 up.", "This order ends lower than in the list, after a relaxation that shifts atoms by up to 0.15 Å.", "Parallel spins gain 26 meV per Ni by a distortion that changes the crystal's symmetry, to which an opposed order led, and the comparison allows for that.", "The ground state's bands, in r²SCAN, touch or overlap only slightly, and that functional can close a real gap."]}}